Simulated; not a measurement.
{"formula": "V2FeNiIr2Al2", "space_group": "P-4m2", "property": "orbital make-up of the electronic states", "method": {"name": "r²SCAN, with Löwdin's projections of the states", "program": "our DFT code", "known_error": "In our tests on 61 crystals, our DFT code and VASP agreed within 0.05 eV on a centre and 1 point on a share nine times in ten, but another choice of orbitals often changes a share by 10 to 60% of itself, and typically moves a centre by 0.1 eV, or by 0.3 for an early metal's d and 0.7 for a metal's p."}, "notes": ["Our DFT code projects the states on free atoms' orbitals, made orthogonal by Löwdin's method, and our own script averages over energy, so counts and shares are approximate.", "A shell's centre is the mean energy of the middle 80% of its filled states, over all its element's atoms, and its marks are the means around their 10% and 90% points. Its count includes its share of the bonds, so a formally empty shell has one too.", "Energies are from the Fermi level, and states are counted down to −12 eV, or −17 for V 3d and Al 3p. A shell may have gaps between its marks, so its centre is a mean and needn't be a level. Weight in a distant band can pull a mark far out, and the centre too.", "Densities of states are of both spins, and are converged to about 5%, except beside narrow peaks and in dips. Those at the Fermi level are averaged over about 0.1 eV, so beside a steep edge they take in its tail.", "The rest of the states lies in shells that aren't named, such as most elements' outer s, or in no orbital, as between the atoms. Most metals' empty p shells aren't projected on, so their neighbours' counts and shares take in part of that weight.", "These states are calculated without spin–orbit coupling, which would split Ir 5d.", "The remaining notes are on the crystal's structure and ground state.", "r²SCAN puts the magnetic metals Cr, Fe and Co too low in energy beside many of their compounds, so one that has been made can seem unstable, most of all where that element is among its competing phases.", "r²SCAN can give a metal moments that are too large, or that the real one lacks, and can choose the wrong order."], "caution": "The crystal's structure or ground state is in some doubt; see the notes after the results.", "values": {"filled_shells": {"V 3d": {"electrons_per_atom": 3.9, "centre_eV": -2.64, "lower_mark_eV": -5.5, "upper_mark_eV": -0.4}, "Fe 3d": {"electrons_per_atom": 6.9, "centre_eV": -2.34, "lower_mark_eV": -4.6, "upper_mark_eV": -0.7}, "Ni 3d": {"electrons_per_atom": 8.8, "centre_eV": -2.51, "lower_mark_eV": -4.3, "upper_mark_eV": -1.1}, "Ir 5d": {"electrons_per_atom": 8.0, "centre_eV": -4.05, "lower_mark_eV": -5.8, "upper_mark_eV": -1.9}, "Al 3p": {"electrons_per_atom": 2.6, "centre_eV": -4.28, "lower_mark_eV": -7.1, "upper_mark_eV": -1.3}}, "states_at_the_fermi_level_per_eV_per_atom": 0.68, "mean_states_per_eV_per_atom_in_ranges_from_the_fermi_level": {"−1.5 to 0 eV": 0.64, "−0.3 to 0 eV": 0.7, "0 to 0.3 eV": 0.61, "0 to 1.5 eV": 1.07}, "shares_at_the_fermi_level_percent": {"V 3d": 41, "Ni 3d": 19, "Fe 3d": 15, "Ir 5d": 13, "Al 3p": 6, "the rest": 5}, "states_at_the_fermi_level_per_eV_per_atom_of_its_element": {"V 3d": 1.12, "Fe 3d": 0.8, "Ni 3d": 1.06, "Ir 5d": 0.36, "Al 3p": 0.17}}, "structure": {"cell": {"a": 4.155, "c": 6.032}, "sites": [["V", "2g", 0, 0.5, 0.2406], ["Fe", "1a", 0, 0, 0], ["Ni", "1c", 0.5, 0.5, 0.5], ["Ir", "1b", 0.5, 0.5, 0], ["Ir", "1d", 0, 0, 0.5], ["Al", "2g", 0, 0.5, 0.7451]], "relaxed_in": "r²SCAN", "starting_structure": "a calculated one from the Open Quantum Materials Database"}, "ground_state": {"method": "r²SCAN", "program": "our DFT code", "energy_above_hull_meV_per_atom": 72, "magnetic_order": "ferrimagnetic"}, "notes_on_the_results": {"notes": ["Within 1.5 eV of the Fermi level the density of states, per eV and atom and averaged over about 0.1 eV, is highest (1.51) at +0.95 eV. Within 1.5 eV of the Fermi level it is lowest (0.48) at −0.55 eV.", "The remaining notes are on the crystal's structure and ground state.", "In its magnetic order, a distortion shifts atoms by up to 0.01 Å, which is averaged out in the structure that is given."]}, "run_times": {"this_property": ["Our DFT code, r²SCAN single point with density of states (16 atoms, 6×6×6 k-mesh, 11×11×11 k-mesh for the density of states, spin-polarised): 2.5 min on 16 vCPUs (Intel Xeon)."]}}